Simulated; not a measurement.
{"formula": "InUS4", "space_group": "P2/m", "property": "refractive index and optical absorption", "method": {"name": "r²SCAN+rVV10 by independent particles, moved to HSE06's gap, without excitons, local fields, phonons or spin–orbit coupling", "program": "dft", "known_error": "We have no test on magnets, and in our tests on 54 other crystals with direct gaps over 1.2 eV, it missed the refractive index measured below the gap by 3% on average."}, "notes": ["Spin–orbit coupling, which is left out, splits a partly filled f shell, and may change the gap and this spectrum markedly.", "The onsets share the error of HSE06's gap. We have no test on such magnets, and in our tests on four magnetic dioxides of actinides HSE06 missed the measured gap by 0.3 eV on average.", "The remaining notes are on the crystal's structure and ground state.", "A partly filled 5f shell has several states in r²SCAN, and a calculation can end in one that is up to 0.1 eV per atom above the lowest, with another gap and another ranking of the magnetic orders.", "The ground state's moments on uranium are the spins alone, without the orbital moments that spin–orbit coupling brings. The real moments on uranium, and their order, may be quite different, or they may vanish.", "r²SCAN puts the filled 5f levels of uranium too high and the empty ones too low, so the real gap may be much wider than r²SCAN's.", "With spin–orbit coupling a gap in r²SCAN+rVV10 is usually too narrow, so it needn't be nearer the real one than the gap without.", "r²SCAN+rVV10 can choose the wrong magnetic order, or give one to a crystal that really has none."], "values": {"refractive_index_at_long_wavelengths": 2.56, "electronic_permittivity": 6.53, "refractive_index_at_589_nm": 2.75, "refractive_index_at_589_nm_by_polarisation": {"nearly perpendicular to the ab plane": 2.5, "at 8° from a": 2.86, "along b": 2.87}, "birefringence_at_long_wavelengths": 0.294, "birefringence_at_589_nm": 0.366, "abbe_number": null, "onset_of_direct_absorption_at_1_per_μm_eV": 2.84, "onset_above_band_gap_eV": 0.5, "onset_of_direct_absorption_at_10_per_μm_eV": 3.25, "direct_absorption_at_589_nm_per_μm": 0, "efficiency_of_an_ideal_solar_cell_0.5_μm_thick_by_direct_absorption_percent": 6.3}, "structure": {"cell": {"a": 6.428, "b": 3.912, "c": 5.927, "beta": 92.59}, "sites": [["In", "1a", 0, 0, 0], ["U", "1e", 0.5, 0.5, 0], ["S", "2m", 0.3418, 0, 0.7491], ["S", "2n", 0.1705, 0.5, 0.2421]], "relaxed_in": "r²SCAN+rVV10", "starting_structure": "a calculated one from the Alexandria database"}, "ground_state": {"method": "r²SCAN+rVV10", "program": "dft", "energy_above_hull_meV_per_atom": 98, "magnetic_order": "antiferromagnetic"}, "notes_on_the_results": {"notes": ["Every transition is moved up by 1.19 eV, which makes the least direct gap 2.38 eV, as in HSE06. The band gap in HSE06 is 2.33 eV, and without phonons nothing is absorbed between the two.", "The transition across r²SCAN+rVV10's least direct gap is forbidden or nearly so: its Kane energy 2|p|²/m is under 0.01 eV. The first transition at that point whose mean Kane energy is 1 eV or more lies 2.05 eV higher.", "Direct absorption that is under 1 per μm, but can still matter in a thick piece, begins at the least direct gap of 2.38 eV.", "The polarisations' onsets lie close together: their spread, from where one reaches 1 per μm to where all do, is 0.06 eV.", "Up to 9 eV, the mean ε₂, smoothed by 0.1 eV, has peaks of 6.3 at 3.8 eV and 8.5 at 5.2 eV.", "The mean index rises by 0.1952 from 656 to 486 nm, for an Abbe number of 9.0, which doesn't count, since the crystal absorbs at or near those wavelengths.", "Sunlight (AM1.5G) offers 8.4 mA/cm² above the band gap of 2.33 eV, of which a film 500 nm thick on a mirror, with no reflection at its front, absorbs 3.4. With only the radiative loss of a perfect absorber with that gap, a film's efficiency would be 6.3%. That is as uncertain as the absorption near the edge.", "The shift exceeds the gap that it corrects, so the strength of the absorption near the edge is uncertain. Where that absorption is strong, the index is uncertain too, even at long wavelengths. In a magnet one shift for all transitions is crude, and those within an ion's own shell, which colour many such crystals, are missing. Local fields would lower the index and the absorption most for light polarised perpendicular to its layers. In our tests on four layered semiconductors, that index less the one within the layers was 0.2 to 0.6 too high, so a large birefringence may be half the real one, and a small one many times too small or of the wrong sign. With uranium, spin–orbit coupling could lower the edge by anything from almost nothing to about 1.2 eV, and no value from this spectrum is corrected for that. If p, d or f levels of uranium form a band edge, spin–orbit coupling mixes them, which can brighten a weak or forbidden transition, though not one that parity forbids. r²SCAN+rVV10 misplaces the f levels of uranium, so the transitions from or to them are unreliable."]}, "run_times": {"this_property": ["HSE06 single point with band energies, 2 runs (12 atoms, 36 k-points, bands at 4 k-points, spin-polarised): 4.9 to 5.9 min each on 16 vCPUs (Intel Xeon).", "PBEsol+U single point, 2 runs (12 atoms, 8 k-points, spin-polarised): 9 to 18 s each on 4 vCPUs (Intel Xeon).", "PBEsol+U search for the lowest filling of the orbitals (12 atoms, 8 k-points, spin-polarised, light settings): 15 s on 4 vCPUs (Intel Xeon).", "r²SCAN+rVV10 single point with independent-particle optics, 2 runs (12 atoms, 144 k-points, spin-polarised): 51 s (1 k-point for the optics, 43 empty bands) and 15 min (79 empty bands, k·p interpolation between the k-points) on 16 vCPUs (Intel Xeon).", "Together these used 7.1 vCPU-hours."]}}